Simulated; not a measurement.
{"formula": "MgInSi", "space_group": "P2_1/m", "property": "relaxed structure and formation energy", "method": {"name": "r²SCAN", "program": "dft", "known_error": "On alloys and other crystals with few anions or none in our tests, it missed measured formation enthalpies by 0.05 eV per atom and volumes by 1.5% on average. Its competing phases and elements may have used any of our builds. Put on one zero, their energies agreed within 0.13 meV per atom in nine of ten, but about one magnetic run in fifty ended in another state."}, "notes": ["A learned potential took the relaxation's first steps, and DFT finished it. No distortion of lower symmetry was looked for, except any that an order of spins or orbitals brings, so the crystal may be unstable against one.", "The hull is built from a list of measured and predicted phases of these elements, in the same method. Most of those were relaxed by a learned potential and then loosely by DFT, which in a few left the potential's cell as it was.", "The states at the Fermi level are averaged over about 0.1 eV.", "Our list of phases has no other structure of this formula, so none was compared."], "values": {"formation_energy_eV_per_atom": -0.025, "energy_above_hull_meV_per_atom": 81, "cohesive_energy_eV_per_atom": 2.95, "band_gap_eV": 0.0, "states_at_fermi_level_per_eV_per_atom": 0.26, "unenhanced_sommerfeld_coefficient_mJ_per_K2_per_mol_of_atoms": 0.62, "density_g_per_cm3": 4.21, "volume_Å3_per_atom": 21.96, "magnetic_order": "none", "dimensions_of_bonding": 3, "is_polar": false, "nearest_neighbours_Å": {"Si–Si": 2.38, "In–Si": 2.7, "Mg–Si": 2.74}, "neighbours": {"Mg": "4 Si (1 at 2.74, 1 at 2.77 and 2 at 2.89 Å), 4 In (2 at 3.02, 1 at 3.18 and 1 at 3.28 Å) and 2 Mg at 3.34 Å", "In": "1 Si at 2.70 Å, 4 Mg (2 at 3.02, 1 at 3.18 and 1 at 3.28 Å) and 4 In (2 at 3.22 and 2 at 3.29 Å)", "Si": "2 Si at 2.38 Å (102° apart), 1 In at 2.70 Å and 4 Mg (1 at 2.74, 1 at 2.77 and 2 at 2.89 Å)"}, "lowest_mixture_of_other_formulas": [{"formula": "Mg2In5", "space_group": "P4/mbm", "share_of_atoms": 0.467, "formation_energy_eV_per_atom": -0.096, "structure_is_by_analogy": true}, {"formula": "Mg2Si", "space_group": "Fm-3m", "share_of_atoms": 0.3, "formation_energy_eV_per_atom": -0.204, "structure_is_from": "the Materials Project"}, {"formula": "Si", "share_of_atoms": 0.233}], "energy_above_that_mixture_meV_per_atom": 81}, "structure": {"cell": {"a": 5.261, "b": 3.689, "c": 6.979, "beta": 103.39}, "sites": [["Mg", "2e", 0.1692, 0.25, 0.1853], ["In", "2e", 0.7427, 0.25, 0.4624], ["Si", "2e", 0.6355, 0.25, 0.0644]], "relaxed_in": "r²SCAN", "before_relaxation": {"source": "a calculated one from the Alexandria database", "space_group": "P2_1/m", "cell": {"a": 5.316, "b": 3.706, "c": 6.982, "beta": 103.08}, "sites": [["Mg", "2e", 0.1654, 0.25, 0.182], ["In", "2e", 0.7433, 0.25, 0.4629], ["Si", "2e", 0.6357, 0.25, 0.0627]]}}, "notes_on_the_results": {"notes": ["The formation energy is relative to hcp Mg, tetragonal In and diamond Si.", "No moments survive from a start with parallel spins."]}, "run_times": {"relaxation_and_ground_state": ["The learned potential PET-MAD, first guess at the structure, which DFT may not use (6 atoms): 13 s on 4 vCPUs (Intel Xeon).", "r²SCAN single point, 4 runs (6 atoms): from 4 s (240 k-points, light settings) to 10 s (672 k-points) on 4 vCPUs (AMD EPYC), summing to 28 s.", "r²SCAN relaxation (6 atoms, 280 k-points, 7 steps): 5 s on 16 vCPUs (AMD EPYC).", "r²SCAN single point with band energies (6 atoms, 336 k-points, bands at 452 k-points): 8 s on 16 vCPUs (Intel Xeon).", "Together these used 6.2 vCPU-minutes."]}}